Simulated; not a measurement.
{"formula": "Cu4Zn3", "space_group": "I4/mmm", "property": "orbital make-up of the electronic states", "method": {"name": "r²SCAN, with Löwdin's projections of the states", "program": "our DFT code", "known_error": "In our tests on 61 crystals, our DFT code and VASP agreed within 0.05 eV on a centre and 1 point on a share nine times in ten, but another choice of orbitals often changes a share by 10 to 60% of itself, and typically moves a centre by 0.1 eV, or by 0.3 for an early metal's d and 0.7 for a metal's p."}, "notes": ["Our DFT code projects the states on free atoms' orbitals, made orthogonal by Löwdin's method, and our own script averages over energy, so counts and shares are approximate.", "A shell's centre is the mean energy of the middle 80% of its filled states, over all its element's atoms, and its marks are the means around their 10% and 90% points. Its count includes its share of the bonds, so a formally empty shell has one too.", "In our tests against measurement (in arXiv:1505.05245 and arXiv:2007.11150), r²SCAN put the d states of Zn and Cd 1.6 to 3.2 eV too high.", "Energies are from the Fermi level, and states are counted down to −12 eV, or −17 for Zn 3d. A shell may have gaps between its marks, so its centre is a mean and needn't be a level. Weight in a distant band can pull a mark far out, and the centre too.", "Densities of states are of both spins, and are converged to about 5%, except beside narrow peaks and in dips. Those at the Fermi level are averaged over about 0.1 eV, so beside a steep edge they take in its tail."], "caution": "Some of these results are doubtful; see the notes after them.", "structure": {"cell": {"a": 2.948, "c": 19.926}, "sites": [["Cu", "4e", 0, 0, 0.1393], ["Cu", "4e", 0, 0, 0.4293], ["Zn", "2a", 0, 0, 0], ["Zn", "4e", 0, 0, 0.2909]], "relaxed_in": "r²SCAN", "starting_structure": "a calculated one from the Alexandria database"}, "values": {"filled_shells": {"Cu 3d": {"electrons_per_atom": 9.8, "centre_eV": -3.23, "lower_mark_eV": -4.5, "upper_mark_eV": -2.2}, "Zn 3d": {"electrons_per_atom": 10.0, "centre_eV": -7.78, "lower_mark_eV": -8.3, "upper_mark_eV": -7.2}}, "states_at_the_fermi_level_per_eV_per_atom": 0.25, "mean_states_per_eV_per_atom_in_ranges_from_the_fermi_level": {"−1.5 to 0 eV": 0.31, "−0.3 to 0 eV": 0.26, "0 to 0.3 eV": 0.24, "0 to 1.5 eV": 0.21}, "shares_at_the_fermi_level_percent": {"Cu 3d": 18, "Zn 3d": 1, "the rest": 81}, "states_at_the_fermi_level_per_eV_per_atom_of_its_element": {"Cu 3d": 0.081, "Zn 3d": 0.007}}, "ground_state": {"method": "r²SCAN", "program": "our DFT code", "energy_above_hull_meV_per_atom": 38, "magnetic_order": "none"}, "notes_on_the_results": {"notes": ["Within 1.5 eV of the Fermi level the density of states, per eV and atom and averaged over about 0.1 eV, is highest (0.40) at the lower end of that range. Within 1.5 eV of the Fermi level it is lowest (0.18) at +1.45 eV.", "The rest of the states lies in shells that aren't named, such as most elements' outer s, or in no orbital, as between the atoms. At the Fermi level it is so large that the named shells are a poor description. Most metals' empty p shells aren't projected on, so their neighbours' counts and shares take in part of that weight.", "The remaining notes are on the crystal's structure and ground state.", "Another structure of this formula, one from Alexandria in space group Immm, lies 29 meV per atom below the crystal."]}, "run_times": {"this_property": ["Our DFT code, r²SCAN single point with density of states (7 atoms, 12×12×12 k-mesh, 22×22×22 k-mesh for the density of states): 20 s on 16 vCPUs (AMD EPYC)."]}}